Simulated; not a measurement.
{"series": "Be on Cd's site in different crystals", "what_changes": "the host, in order of its band gap", "about": "These values are gathered from the members' own records, and the series may have further members that aren't given here. A pair of members is compared in the methods that have both. The methods disagree on it if two put it in opposite orders, each by more than any stated margin, and it's otherwise too close to tell if one is within that margin. Signs are counted likewise. A percentage is null where the mean size is within the margin. Agreement between methods doesn't show that they're right.", "quantities": [{"quantity": "the donor level, at which it stops being positive, in eV below the conduction-band bottom", "methods_and_checks": ["Each member is one guest atom in a supercell at one k-point, corrected for the cell's size, and usually by a larger cell in r²SCAN, which in narrow gaps has four. With VASP its structures were searched for in PBEsol and relaxed in r²SCAN, with rVV10 where that is named. The hybrids HSE06 and DD-RSH-CAM, in our DFT code, start mainly from those and from each other's, and r²SCAN's levels are set against HSE06's band edges, so the three aren't independent. Spin–orbit coupling is left out. Where an element has several sites, members may be on different ones. A value that isn't settled is left out, and the members' own records have further doubts. On 104 measured levels r²SCAN was 14% of the gap off on average, which passed our mark. It missed on 3d metals on a site and in Ge. On 105 measured levels HSE06 was 13% of the gap off on average, which passed our mark. It missed on 3d metals on a site, on interstitials and in Ge. On 98 measured levels DD-RSH-CAM was 16% of the gap off on average, which passed our mark. It missed on 3d metals on a site, on interstitials, in Ge, on single acceptors, on interstitial hydrogen and on 3d metals. The tests of the method as it's run here weren't blind: the calculation, and our rules for which values count, were refined after results on those cases had been seen, though nothing was fitted to them. In earlier blind tests against measurement, all three passed our mark on hydrogen and missed it on single donors, and r²SCAN passed it on 3d metals and missed it on single acceptors. A level in the gap is never negative, so the tally of signs says nothing here."], "members": [{"member": "CdSe (P6_3mc)", "note": "It is (+2/0) in DD-RSH-CAM. None was found in r²SCAN+rVV10 and HSE06.", "DD-RSH-CAM": 2.05}, {"member": "CdTe (F-43m)", "note": "None was found in each method."}, {"member": "CdS (F-43m)", "note": "It is (+2/0) in HSE06 and DD-RSH-CAM. None was found in r²SCAN.", "HSE06": 2.06, "DD-RSH-CAM": 2.3}, {"member": "CdS (P6_3mc)", "note": "It is (+2/0) in DD-RSH-CAM. None was found in r²SCAN+rVV10 and HSE06.", "DD-RSH-CAM": 2.5}, {"member": "Mg3CdTe4 (P-43m)", "note": "It is (+2/0) in DD-RSH-CAM. None was found in r²SCAN+rVV10 and HSE06.", "DD-RSH-CAM": 3.22}]}, {"quantity": "formation energy from the elements at 0 K, with the Fermi level in mid-gap, in eV", "methods_and_checks": ["The guest comes from its element at 0 K, and any atom that it replaces returns to its own, so no compound limits their chemical potentials. The Fermi level is in the middle of HSE06's gap, and each method has its own lowest charge there. The elements have r²SCAN's structures and magnetic orders in each method, but for weak moments and moves worth under 0.05 eV, and any change that r²SCAN found in a larger supercell is added in each. Unless it's noted otherwise, the r²SCAN and rev-vdW-DF2 values are VASP's, shifted by our DFT code's difference from it on single points in r²SCAN. The HSE06 value comes from the same code and supercells as its levels, with no dispersion forces. The rev-vdW-DF2 value comes from single points in VASP on r²SCAN's structures and spins, at each charge within 0.5 eV of the lowest in r²SCAN. HSE06's and rev-vdW-DF2's formation energies haven't been checked against measurements."], "members": [{"member": "CdSe (P6_3mc)", "r²SCAN+rVV10": -0.01, "HSE06": -0.04, "rev-vdW-DF2": -0.28}, {"member": "CdTe (F-43m)", "r²SCAN+rVV10": 0.44, "HSE06": 0.43, "rev-vdW-DF2": 0.23}, {"member": "CdS (F-43m)", "r²SCAN": -0.25, "HSE06": -0.24, "rev-vdW-DF2": -0.51}, {"member": "CdS (P6_3mc)", "r²SCAN+rVV10": -0.4, "HSE06": -0.41, "rev-vdW-DF2": -0.67}, {"member": "Mg3CdTe4 (P-43m)", "r²SCAN+rVV10": 0.49, "HSE06": 0.5, "rev-vdW-DF2": 0.28}], "agreement": {"margin": 0.1, "all methods": {"on_each_member's_sign": {"agree": 4, "disagree": 0, "too_close_to_tell": 1}, "on_each_pair's_order": {"agree": 9, "disagree": 0, "too_close_to_tell": 1}}, "rev-vdW-DF2 against HSE06": {"on_each_member's_sign": {"agree": 4, "disagree": 0, "too_close_to_tell": 1}, "on_each_pair's_order": {"agree": 9, "disagree": 0, "too_close_to_tell": 1}, "mean_difference": -0.238, "mean_absolute_difference_as_percent_of_the_mean_size": 73.5, "mean_absolute_difference_in_changes_between_members_as_percent_of_their_mean_size": 7.2}, "r²SCAN+rVV10 against HSE06": {"on_each_member's_sign": {"agree": 3, "disagree": 0, "too_close_to_tell": 1}, "on_each_pair's_order": {"agree": 5, "disagree": 0, "too_close_to_tell": 1}, "mean_difference": 0.01, "mean_absolute_difference_as_percent_of_the_mean_size": 4.3, "mean_absolute_difference_in_changes_between_members_as_percent_of_their_mean_size": 3.8}}}]}